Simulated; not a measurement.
{"formula": "BaIrF6", "space_group": "R-3", "property": "lattice thermal conductivity", "of": {"temperature_K": 600}, "method": {"name": "the phonons' Boltzmann equation with three-phonon, four-phonon and isotope scattering but none by spins, and wave-like tunnelling between branches, on forces from r²SCAN", "program": "The DFT code, phono3py 4.13 and FourPhonon 1.3, with our own scripts for the force constants", "known_error": "Our test against measurement left out runs that failed such a check."}, "notes": ["Wavevectors q are in the reciprocal axes of the conventional cell.", "The values leave out spin–orbit coupling.", "The remaining notes are on the crystal's structure and ground state.", "With spin–orbit coupling a gap in r²SCAN is usually too narrow, so it needn't be nearer the real one than the gap without.", "The magnetic orders were compared without spin–orbit coupling, which is strong on Ir, and can change which is lowest.", "r²SCAN can choose the wrong magnetic order, or give one to a crystal that really has none."], "caution": "Some of these results are doubtful; see the notes after them.", "values": {"conductivity_W_per_m_K": null}, "structure": {"cell": {"a": 7.387, "c": 7.267}, "sites": [["Ba", "3a", 0, 0, 0], ["Ir", "3b", 0, 0, 0.5], ["F", "18f", 0.068, 0.2318, 0.6664]], "relaxed_in": "r²SCAN", "starting_structure": "a measured one from the Crystallography Open Database"}, "ground_state": {"method": "r²SCAN", "program": "dft", "energy_above_hull_meV_per_atom": 0, "magnetic_order": "ferromagnetic", "kind_of_order_is_decided_in_this_method": false}, "notes_on_the_results": {"notes": ["The conductivity isn't settled, since the fitted force constants miss the cubic forces by 27.2%, where the limit is 25%. That is a failure of the fit, which in a magnet or a metal can come of the electrons changing their state as the atoms move.", "Its phonons' widths are on average 12.3% of their frequencies, where we trust this perturbation theory only up to 8%. Without four-phonon scattering, whose calculated rates are unsure once they are so high, the mean width would be 7.5%. The solution itself came to 1.08 W/(m K), as a mean over directions. That and the figures below may be far off, and count as no values. In our tests, crystals that were too anharmonic mostly came out at 0.4 to 0.9 times their measured conductivities, but CuI at 4 times. The force constants were fitted to the forces in 170 randomly displaced supercells, with Born charges found by perturbation theory with PBEsol+U, on the crystal as relaxed in that, with a U of 2.5 eV on Ir.", "By direction, the solution came to 0.97 W/(m K) in the plane of a and b, and 1.28 along c.", "The forces are those of the ferromagnetic state that was calculated, at 0 K. Its spins then have less symmetry than the crystal, so the fit averages the force constants over their domains, and misses the harmonic forces by 4.5%. Heat that the spins carry is left out, and so is their scattering of phonons. That scattering would lower the lattice's part, above all where the spins are disordered. In our test at 300 K, MnF₂, MnO and MnTe, and NiO and Fe₂O₃ with a U, came out at 0.7 to 1.4 times their measured conductivities, but Cr₂O₃ at 3.4 times.", "The heat capacity is 2.77 MJ/(m³ K). In displacements as large as classical thermal motion's, the cubic forces are 27% of the harmonic ones. The strongest bonds set that figure, which says little of a loosely held atom. Over all the modes, most of which carry little heat, the phonons' widths are on average 12.3% of their frequencies, and would be 7.5% without four-phonon scattering. Four-phonon collisions make 25% of the scattering of those that carry the heat.", "Half of the heat is carried by phonons below 54 cm⁻¹, and nine tenths below 231, in a spectrum that reaches 606 and whose widest gap runs from 456 to 529. Half is carried by free paths of over 2.8 nm, in modes that hold 2.7% of the heat capacity. Half is carried by phonons that are faster than 1.8 km/s, and half by those that live longer than 1.4 ps. These medians follow whichever modes still carry the heat, so more scattering can raise them.", "By frequency, in steps of 50 cm⁻¹ from zero, the shares of the heat are 46, 37, 4, 1, 3, 1, 0, 0 and 3%, with 5% above 450. By branch, counted from the lowest at each wavevector, the first 6 carry 23, 23, 25, 7, 4 and 1%, and the other 18 together 16%.", "These are the 8 modes with the largest shares of the heat on this mesh of 1,323 wavevectors, each with its number of equivalent wavevectors, its frequency, speed and lifetime, and their joint share: branch 3 at q = (1/7, 0, 0), ×6, 26 cm⁻¹, 3.4 km/s, 5.8 ps, 3.2%; branch 2 at q = (1/7, 0, 0), ×6, 15 cm⁻¹, 2.1 km/s, 9.8 ps, 2.1%; branch 3 at q = (0, 1/7, 1/9), ×6, 31 cm⁻¹, 3.3 km/s, 4.3 ps, 1.8%; branch 3 at q = (1/7, 0, 1/9), ×6, 28 cm⁻¹, 3.0 km/s, 4.7 ps, 1.6%; branch 1 at q = (1/7, 0, 1/9), ×6, 19 cm⁻¹, 2.1 km/s, 7.8 ps, 1.3%; branch 3 at q = (0, 0, 1/9), ×2, 20 cm⁻¹, 3.8 km/s, 8.0 ps, 1.3%; branch 2 at q = (1/7, 0, 1/9), ×6, 20 cm⁻¹, 2.3 km/s, 5.8 ps, 1.2%; branch 2 at q = (0, 1/7, 1/9), ×6, 18 cm⁻¹, 2.5 km/s, 4.6 ps, 1.1%. The modes nearest Γ also stand for the longer waves that the mesh misses, so their shares, and those of the lowest frequencies, depend on the mesh. The four-phonon rates are sampled at random, so the lifetime and share of a mode that is scattered mostly that way can be far off.", "It would be 26% higher without four-phonon scattering, the same with one isotope of each element, and the same by relaxation times, which treat every collision as resisting the flow. Tunnelling between modes gives 36% of it, or 0.39 W/(m K), which is left out of the shares of the heat above. Our own correction for the longest sound waves, which phono3py's mesh samples poorly, gives 5% of the conductivity. In grains of 100 nm, whose walls scatter every phonon, it is 1.04 W/(m K), or 96% as much. Of the heat in those grains, tunnelling aside, half is carried below 55 cm⁻¹ and nine tenths below 242, and the lowest three branches carry 70%. With the bulk crystal's tunnelling, the conductivity within such a grain is 0.94 W/(m K) along a, 0.94 along b and 1.24 along c. Tunnelling isn't calculated again for the mean values without four-phonon scattering, with one isotope of each element and in grains, but is held at 0.39 W/(m K).", "By the fitted force constants, the lowest optical mode at Γ is 90 cm⁻¹, moving the atoms mostly perpendicular to c, with 68% of its kinetic energy on Ba, 21% on Ir and 11% on F; and the lowest mode of the waves that double the cell, at q = (0, 1/2, 1), is 51 cm⁻¹, moving the atoms mostly along c, with 40% of its kinetic energy on Ba, 40% on Ir and 20% on F.", "At 600 K its phonons are strongly damped. Heat then also shifts their frequencies, which is left out, and can change the value by a third or more.", "A separate calculation of its harmonic spectrum, by frozen waves, found no imaginary mode at its own wavevectors.", "The remaining notes are on the crystal's structure and ground state.", "Learned potentials relaxed some other structures of this formula and put them higher, and DFT didn't calculate them, so one may still be lower.", "The magnetic order is undecided, since the lowest states are too close to rank with confidence.", "A distortion to a lower symmetry strains the crystal by up to 2.4% and shifts atoms by up to 0.02 Å, which is averaged out in the structure that is given.", "Without a U, the gap in r²SCAN of a compound with moments on an open d shell can be several times too narrow."]}, "run_times": {"this_property": ["Drawing of randomly displaced supercells: 1 s on 4 vCPUs (Intel Xeon).", "r²SCAN single point, 174 runs (spin-polarised): from 14 s (24 atoms, 24 k-points) to 87 s (32 atoms, 16 k-points) on 16 vCPUs, summing to 94 min.", "PBEsol+U single point, 4 runs (8 atoms, spin-polarised): from 8 s (48 k-points, light settings) to 11 s (96 k-points) on 4 vCPUs (AMD EPYC), summing to 36 s.", "PBEsol+U search for the lowest filling of the orbitals, 2 runs (8 atoms, 3×3×3 k-mesh, spin-polarised, light settings): 5 to 23 s each on 4 vCPUs (AMD EPYC).", "PBEsol+U relaxation, 2 runs (8 atoms, spin-polarised): 15 s (96 k-points, 10 steps) and 16 s (360 k-points, 2 steps) on 16 vCPUs (AMD EPYC).", "PBEsol+U single point with band energies, 2 runs (8 atoms, 360 k-points, spin-polarised): 13 s (bands at 60 k-points) and 20 s (bands at 307 k-points) on 16 vCPUs (AMD EPYC).", "PBEsol+U DFPT permittivity and Born charges with their ground state (8 atoms, 240 k-points, spin-polarised): 1.9 min on 16 vCPUs (AMD EPYC).", "phono3py and FourPhonon, phonon Boltzmann transport with three-phonon scattering and randomly sampled four-phonon processes, after a fit of force constants to given forces (8 atoms, 1,323 three-phonon q-points): 3.3 min on 16 vCPUs (Intel Xeon).", "Together these used 27 vCPU-hours."]}}